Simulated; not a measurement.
{"formula": "Ca2NF", "space_group": "Fd-3m", "property": "point defect", "of": {"defect": "interstitial H"}, "method": {"name": "DD-RSH-CAM supercell at one k-point, with the atoms held where r²SCAN left them after a search in PBEsol, and corrected for its size", "program": "VASP 6.6.1, with our DFT code for the band gap and the permittivities, and pydefect 0.10.1 for the correction", "known_error": "Hydrogen's levels were 0.13 eV from measured ones on average in eight semiconductors."}, "notes": ["Charges from +1 to −1 were calculated, in a supercell of 64 atoms whose images lie 9.9 Å apart. There, at one mean-value k-point, away from Γ, VASP relaxed twelve defect structures with PBEsol, and then, with r²SCAN, the best at each charge that the defect held. A relaxation stops, often at its first step in the second functional, once it is predicted to gain under 4 meV more in the first or 8 meV in the second, and that gain is counted. One that runs out of steps may have up to 50 meV left. The size correction (after Kumagai and Oba) uses a static permittivity of 17.0.", "VASP then ran DD-RSH-CAM on four of the defect's structures and on the perfect cell, with the atoms held. Those are the states that were stable in r²SCAN or might become so, and the hybrid hasn't tested any other charge. The valence-band top is the perfect cell's highest level, moved by r²SCAN's step from its k-point to the true top, and the gap of 3.9 eV is DD-RSH-CAM's by our DFT code. DD-RSH-CAM's share of exact exchange falls from 100% at short range to 25% at long range, which is the inverse of the crystal's electronic permittivity, and is half way between at 0.4 Å.", "Only its likeliest places were calculated, so a lower one may have been missed. Only the nearest neighbours are listed, so longer bonds may be left out.", "In our tests on seven alkali halides, DD-RSH-CAM's gap was within 0.45 eV of the measured one in five, and 0.8 and 1.3 eV too wide in the two fluorides. So this gap may be too wide, and levels may lie nearer one edge or both than is given.", "The remaining notes are on the crystal's structure and ground state.", "The gap in r²SCAN is typically 20 to 30% too narrow, by our tests."], "caution": "Some of these results are doubtful; see the notes after them.", "values": {"host_band_gap_eV": 3.86, "stable_charges": [1, -1], "transition_levels": [{"charges": "+1/-1", "above_valence_band_eV": 1.98, "below_conduction_band_eV": 1.88}]}, "structure": {"origin_choice": 2, "cell": {"a": 9.93}, "sites": [["Ca", "32e", 0.2396, 0.2396, 0.2396], ["N", "16c", 0, 0, 0], ["F", "16d", 0.5, 0.5, 0.5]], "relaxed_in": "r²SCAN", "starting_structure": "a calculated one from the Open Quantum Materials Database"}, "ground_state": {"method": "r²SCAN", "program": "our DFT code", "energy_above_hull_meV_per_atom": 0, "magnetic_order": "none"}, "notes_on_the_results": {"notes": ["As the Fermi level rises through the gap, the defect's charge goes from +1 to −1. (+1/−1) lies 1.98 eV above the valence-band top and 1.88 eV below the conduction-band bottom. It takes more than one electron at once (negative U), and there the charge 0 lies 0.84 eV higher.", "Counting from the valence-band top, the study from r²SCAN's energies, in HSE06's gap of 3.0 eV, has (+1/−1) at 1.35 eV. That puts (+1/−1) 1.65 eV below HSE06's conduction-band bottom.", "At a charge of +1, it has 1 N at 1.01 Å. At a charge of −1, it has 4 Ca at 2.31 Å and 4 F at 2.73 to 2.75 Å.", "Another form of this crystal is 4 meV per atom lower, so this one may be unstable to a distortion that this supercell can't hold."]}, "run_times": {"this_property": ["Our DFT code, r²SCAN DFPT permittivity and Born charges with their ground state (16 atoms, 4×4×4 k-mesh, further k-points of its own for the field's response): 15 s on 16 vCPUs (AMD EPYC).", "Our DFT code, RPA@r²SCAN dielectric matrix at one q-point with its ground state (16 atoms, 4 k-points, 1,021 empty bands, 150 eV screening cutoff): 18 s on 16 vCPUs (AMD EPYC).", "Our DFT code, DD-RSH-CAM single point (16 atoms, 4×4×4 k-mesh): 36 s on 16 vCPUs (AMD EPYC).", "Our DFT code, r²SCAN single point (16 atoms, 4×4×4 k-mesh): 9 s on 4 vCPUs (AMD EPYC).", "Our DFT code, HSE06 single point (16 atoms, 4×4×4 k-mesh): 20 s on 16 vCPUs (AMD EPYC).", "Our DFT code, r²SCAN single point with band energies (16 atoms, 4×4×4 k-mesh, bands at 4 k-points): 9 s on 4 vCPUs (AMD EPYC).", "Our DFT code, r²SCAN DFPT Γ-point phonons, permittivity and Born charges with their ground state (16 atoms, 4×4×4 k-mesh, further k-points of its own for the field's response): 19 s on 16 vCPUs (AMD EPYC).", "pydefect, finite-size charge corrections, 18 runs: 2 to 3 s each on 4 vCPUs, summing to 38 s.", "Its runs, timed or not, include those on the perfect crystal, and the semilocal search for the defect's structures."]}}